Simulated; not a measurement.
{"property": "capture of carriers at a defect's level", "host": "4H-SiC", "formula": "SiC", "space_group": "P6_3mc", "defect": "Cr on a site of Si", "symbol": "Cr_Si", "level": "(0/-1)", "lies_on": "the quasi-cubic site of Si", "series": ["Capture at the levels of Cr_Si in 4H-SiC", "Capture at the (0/-1) level of Cr_Si in 4H-SiC, alone and with a neighbouring defect", "Capture at the (0/-1) level of defects on a site of Si in 4H-SiC", "Capture at the (0/-1) level of Cr on a group-IV site, in several hosts"], "method": "Every value is calculated by DFT, and not measured, in our plane-wave PAW DFT code. Each is under its method's name: the screened hybrid HSE06; DD-r²SCAN, which is r²SCAN with a share of 1/ε∞ = 0.151 of unscreened exact exchange; the middle-range hybrid HISS; or plain r²SCAN, whose gap is too narrow. The cell has 160 sites, on r²SCAN's lattice, with a shifted 2×2×2 k-mesh and smooth cutoffs centred on 390 eV (HSE06 and HISS) and 480 eV (DD-r²SCAN and r²SCAN). Each charge's start came from a search of many sites, shapes and spins in r²SCAN and HSE06. HSE06 relaxed those starts. To find two states that a downhill path joins, one charge's structure is then given the other charge and relaxed. Each method relaxed both states at those spins, and followed each along the line through the minima, with closed shells kept unpolarised. Lower electronic states were searched for at both minima's structures, and not at the other points. The points take a looser SCF tolerance than the default, which moved a test's energy by under 0.2 meV. Where the carrier leaves its orbital on the defect, the difference of the two curves is extended as a straight line. Levels have Kumagai and Oba's correction (Phys. Rev. B 89, 195205), and count from that method's own band edges. The ions beyond the cell are added, as a second vibration that a point charge displaces, to the relaxation energies, Huang–Rhys factors, light, barriers and cross-sections. Cross-sections follow Alkauskas, Yan and Van de Walle (Phys. Rev. B 90, 075202), on each method's anharmonic curves. All take HSE06's electron–phonon coupling with the bands within 26 meV of the edge, uncorrected for the cell's charge, and a point charge's Sommerfeld factor at HSE06's harmonic mean mass. That analysis is by our own code. There is no spin–orbit coupling, dispersion term, vibrational entropy or narrowing of the gap by vibrations.", "lab_check": {"result": "This kind missed most of the marks that were set before it was compared with measurements. Only its levels passed. The figures are HSE06's, mostly for Si, Ge and GaN, and no gate oxide or silicon nitride was checked.", "levels": "Passed in HSE06 and DD-r²SCAN, and missed in the other two. 55 of 57 were found, and missed by 0.13 eV on average (10% of the gap), and by up to 0.67. DD-r²SCAN's missed by 0.13, HISS's by 0.18 and r²SCAN's by 0.28. Differences within a host missed by 0.14 eV, which is 90% of their mean size, though those over 0.2 eV had the right sign in 93% of pairs. The only three in oxides (Ga₂O₃ and ZnO) were all about 0.4 eV too shallow (34 to 71% of their depth). HSE06's gaps of GaN and AlN are 8% too narrow, and the other hybrids' 5 to 16% too wide. Oxides' gaps may be further off.", "relaxation_energies": "Missed. 20 were too large by 0.17 eV on average (53% of the measured mean), as an offset and not a factor, and the other hybrids' were larger still. In GaN about 0.07 eV of that comes from how the measured ones are defined. Changes within a host were good to 28%, and those over 0.1 eV had the right sign in 96% of pairs. Ten phonon energies were 37% too low, largely as they leave out the ions beyond the cell.", "light": "Missed. All 16 energies were too low, by 0.45 eV on average (17%; DD-r²SCAN's missed by 12% and HISS's by 11%) and by up to 1.3 in ZnO, though changes over 0.2 eV within a host all had the right sign. Ten widths in GaN were within 11% on average, but their order was unreliable.", "cross_sections": "Missed badly. 30 of 44 got a value. The 16 that release under three times their relaxation energy were off by a median factor of 10, and by up to 10⁵. The other 14 were off by a median factor of about 6,000, and by up to 10¹⁰ or more, nearly all too low, as were all 7 at attractive centres.", "barriers": "Missed. The cross-sections' own had a value for only 11, which missed by 0.02 eV on average, or as much as their size. Of the 16 classical barriers on the curves, 8 were under 0.1 eV, and the rest were 0.12 to 2.3 eV. So a high barrier or a small cross-section here doesn't show that the real capture is slow."}, "known_error": "A random sample, of 69 levels of 25 defects, was repeated in HSE06 in a cell about twice as large, at one k-point. In gaps over 2 eV the levels moved by 0.3% of the gap on average, the relaxation energies by 1.5% of their mean and the barriers by 5% of theirs. In narrower gaps those were 1.3%, 7% and 27%, the last mostly in a few cases. Cross-sections typically moved under twofold, but at worst by over 10⁵ (in Ge). By the later, fuller set of those repeats, about one in nine distances between the minima, and one in seven Huang–Rhys factors, moved by 10% or more. Searching 26 crossings in all coordinates changed their barriers by about 20% of their mean, and lowered 5 by over 0.1 eV. In a small cell, VASP's HSE06 repeated 172 sums of the two relaxation energies to 0.3% of their mean in the wider gaps, and to 0.5% in the narrower. In one more it ended in another electronic state, and was 55% higher. A barrier that rests on an extended curve is rough. Searching 47 defects again, with three times the random moves, found a state that was over 0.1 eV lower at 5 of their 154 stable charges (3%), all in oxides.", "definitions": "Q is the mass-weighted distance along the straight line from the higher charge's minimum (x = 0) to the lower's (x = 1). A charge's relaxation energy is its energy at the other's structure above its own minimum. Its phonon energy is from the cell's curvature along Q about that minimum, and its Huang–Rhys factor counts the phonons in its relaxation. A barrier on the curves is the least classical energy at which the two states meet, with the carrier at its band's edge. Tunnelling or a crossing off the line can make a real activation energy far lower, and a repulsive centre's field adds to it. Marcus's is (released − λ)²/4λ, for the mean relaxation energy λ, where the two are within twofold. A capture is inverted if it releases more than the final charge's relaxation energy. Light's energies are vertical ones, between the level and that band's edge. They're given where they lie in the gap and both charges keep the carrier on the defect, and don't show that it glows. A width is at half height, for a Gaussian. It takes one vibration along the line for all those in the cell, and so is narrower than they would give wherever soft and stiff ones both take part. A cross-section is for direct capture by many phonons alone, into one final structure, and is the coefficient over √(3kT/m), with the density-of-states mass. It leaves out capture through excited or hydrogen-like states, other vibrations, Auger capture and light, so a real one can be far larger. The carrier is taken to be in its band, though many oxides trap holes by themselves. A host's atom between the sites, with an empty site beside it, has sometimes just swung aside by about 1 Å, with its bonds whole. A small v is a vacancy.", "band_gap_eV": {"HSE06": 3.14, "DD-r²SCAN": 3.5, "HISS": 3.68, "r²SCAN": 2.61}, "level_above_valence_band_eV": {"HSE06": 2.35, "DD-r²SCAN": 2.5, "HISS": 2.43, "r²SCAN": 2.2}, "distance_between_the_minima_u½Å": {"HSE06": 0.74, "DD-r²SCAN": 0.77, "HISS": 0.8, "r²SCAN": 0.68}, "longest_move_of_an_atom_Å": {"HSE06": 0.1, "DD-r²SCAN": 0.11, "HISS": 0.11, "r²SCAN": 0.09}, "part_of_each_relaxation_energy_from_ions_beyond_the_cell_eV": 0.09, "states": [{"charge": 0, "net_spin_μB": 2, "structure_in_HSE06": "One Cr lies on a 4-fold site of Si, with 4 C at 1.94 to 1.96 Å.", "relaxation_energy_eV": {"HSE06": 0.4, "DD-r²SCAN": 0.41, "HISS": 0.44, "r²SCAN": 0.34}, "phonon_energy_meV": {"HSE06": 70, "DD-r²SCAN": 68, "HISS": 70, "r²SCAN": 68}, "Huang_Rhys_factor": {"HSE06": 5.2, "DD-r²SCAN": 5.4, "HISS": 5.8, "r²SCAN": 4.4}}, {"charge": -1, "net_spin_μB": 3, "structure_in_HSE06": "One Cr lies on a 4-fold site of Si, with 4 C at 2.00 to 2.02 Å.", "relaxation_energy_eV": {"HSE06": 0.4, "DD-r²SCAN": 0.41, "HISS": 0.47, "r²SCAN": 0.33}, "phonon_energy_meV": {"HSE06": 68, "DD-r²SCAN": 67, "HISS": 70, "r²SCAN": 67}, "Huang_Rhys_factor": {"HSE06": 5.3, "DD-r²SCAN": 5.5, "HISS": 6.1, "r²SCAN": 4.3}}], "electron_capture": {"reaction": "Cr_Si(0) + e⁻ → Cr_Si(-1)", "centre": "neutral", "energy_released_eV": {"HSE06": 0.79, "DD-r²SCAN": 1.0, "HISS": 1.26, "r²SCAN": 0.41}, "barrier_rests_on_an_extended_curve_in": "HSE06, DD-r²SCAN, HISS and r²SCAN", "barrier_on_the_curves_eV": {"r²SCAN": 0.01}, "Marcus's_barrier_eV": {"HSE06": 0.09, "DD-r²SCAN": 0.22, "HISS": 0.35, "r²SCAN": 0.0}, "emitted_light_eV": {"HSE06": 0.39, "DD-r²SCAN": 0.59, "HISS": 0.79, "r²SCAN": 0.08}, "its_width_at_0_K_eV": {"DD-r²SCAN": 0.42, "HISS": 0.46}, "absorbed_light_that_frees_the_carrier_eV": {"HSE06": 1.18, "DD-r²SCAN": 1.41, "HISS": 1.7, "r²SCAN": 0.75}, "direct_multiphonon_cross_section_at_300_K_cm²": {"HSE06": 6.7e-16, "DD-r²SCAN": 1.2e-16, "HISS": 2.5e-17, "r²SCAN": 2.3e-15}, "its_range_among_the_hybrids_in_decades": 1.4, "in_HSE06": {"coupling_eV_per_u½Å": 0.051, "coupling_taken_at": "Cr_Si(-1)", "Sommerfeld_factor_at_300_K": 1.0, "coefficient_at_300_K_cm³_per_s": 1.3e-08, "cross_section_cm²": {"150 K": 8.5e-16, "450 K": 6.5e-16}, "its_activation_energy_near_300_K_eV": 0.0}}, "hole_capture": {"reaction": "Cr_Si(-1) + h⁺ → Cr_Si(0)", "centre": "attractive", "energy_released_eV": {"HSE06": 2.35, "DD-r²SCAN": 2.5, "HISS": 2.43, "r²SCAN": 2.2}, "barrier_on_the_curves_eV": {"HSE06": "over 2.5", "DD-r²SCAN": "over 2.5", "HISS": "over 2.5", "r²SCAN": "over 2.5"}, "Marcus's_barrier_eV": {"HSE06": 2.41, "DD-r²SCAN": "over 2.5", "HISS": 2.14, "r²SCAN": "over 2.5"}, "emitted_light_eV": {"HSE06": 1.96, "DD-r²SCAN": 2.09, "HISS": 1.98, "r²SCAN": 1.86}, "its_width_at_0_K_eV": {"HSE06": 0.41, "DD-r²SCAN": 0.41, "HISS": 0.43, "r²SCAN": 0.39}, "absorbed_light_that_frees_the_carrier_eV": {"HSE06": 2.75, "DD-r²SCAN": 2.91, "HISS": 2.89, "r²SCAN": 2.53}, "doubts_on_the_cross_section": "In HSE06 the capture releases over three times its relaxation energy, where one vibration gives far too little, and other routes usually take over. An attractive centre often captures much faster through its hydrogen-like states.", "direct_multiphonon_cross_section_at_300_K_cm²": {"HSE06": "under 1e-24", "DD-r²SCAN": "under 1e-24", "HISS": "under 1e-24", "r²SCAN": "under 1e-24"}, "in_HSE06": {"coupling_eV_per_u½Å": 0.012, "coupling_taken_at": "Cr_Si(0)", "Sommerfeld_factor_at_300_K": 13.0}}, "agreement_between_methods": {"the_level_lies": {"in the gap's upper half": "HSE06, DD-r²SCAN, HISS and r²SCAN"}, "the_lower_barrier_on_the_curves_is": {"the electron's": "HSE06, DD-r²SCAN, HISS and r²SCAN"}, "the_electron's_capture_is": {"inverted": "HSE06, DD-r²SCAN, HISS and r²SCAN"}, "the_hole's_capture_is": {"inverted": "HSE06, DD-r²SCAN, HISS and r²SCAN"}, "range_of_λ_among_the_hybrids_as_percent_of_its_mean": 13}, "atoms_in_HSE06": {"orbital_that_takes_the_carrier": "By Löwdin's projections at x = 0.5 and one k-point, which can make like atoms differ, it has 47% on Cr1 (mostly d), 14% on C3 (mostly p) and 10% on C2 (mostly p), and 3% on the half of the atoms that is furthest from the defect.", "bonds_and_near_distances_that_change_most_Å_from_0_to_-1": ["C3–Cr1 1.944 → 2.019", "C2–Cr1 1.943 → 2.010", "C4–Cr1 1.961 → 2.017", "C1–Cr1 1.943 → 1.999", "Si1–C3 1.874 → 1.820", "C2–Si2 1.874 → 1.820"], "columns": "atom | place at x = 0, in Å from the defect's middle | move to x = 1, in Å | moments at x = 0 and 1, in μB | Bader charges likewise", "nearest_atoms": ["Cr1 | 0.00 0.00 0.00 | -0.02 0.01 -0.03 | 2.06 2.67 | 1.47 1.39", "C1 | 1.60 -0.92 -0.61 | 0.04 -0.01 -0.01 | -0.03 0.00 | -2.51 -2.62", "C2 | 0.00 1.84 -0.61 | 0.03 0.08 -0.01 | -0.03 0.01 | -2.52 -2.68", "C3 | -1.60 -0.92 -0.61 | -0.08 -0.07 -0.02 | -0.03 0.02 | -2.52 -2.71", "C4 | 0.00 0.00 1.96 | -0.01 0.00 0.03 | -0.02 0.00 | -2.53 -2.63", "Si1 | -1.54 -2.68 0.04 | -0.02 0.00 -0.01 | 0.01 0.03 | 2.86 2.88", "Si2 | 1.55 2.68 0.04 | 0.00 0.01 -0.01 | 0.01 0.03 | 2.86 2.88"]}, "curves_in_HSE06": {"columns": "x | Q in u½Å | the cell's energy in eV above its own minimum, of Cr_Si(0) | of Cr_Si(-1). Brackets mark a point that the curve leaves out, as one charge's electrons are changing their state there or before it, and a dash one that wasn't obtained.", "points": ["-2.75 | -2.04 | 2.606 | –", "-2.04 | -1.51 | 1.407 | –", "-1.35 | -1.00 | 0.608 | –", "-0.67 | -0.49 | 0.145 | (0.807)", "0.00 | 0.00 | 0.000 | 0.311", "0.25 | 0.19 | 0.020 | 0.175", "0.50 | 0.37 | 0.078 | 0.078", "0.75 | 0.56 | 0.175 | 0.019", "1.00 | 0.74 | 0.308 | 0.000", "1.67 | 1.24 | 0.840 | 0.139", "2.40 | 1.78 | 1.684 | 0.596", "3.16 | 2.34 | 2.821 | 1.394", "3.96 | 2.94 | 4.299 | 2.592"]}, "host_crystal": {"primitive_cell_Å": ["3.0779 0.0000 0.0000", "-1.5390 2.6655 0.0000", "0.0000 0.0000 10.0772"], "supercell_matrix": [[0, 4, 0], [2, -1, -1], [-5, -2, 0]], "nearest_image_Å": 12.3, "means_over_directions_in_r²SCAN": {"optical_permittivity": 6.64, "static_permittivity": 10.0, "mean_longitudinal_optical_phonon_meV": 121}, "masses_of_one_band_and_valley_in_HSE06": {"electron": {"density_of_states": 0.35, "harmonic_mean": 0.34}, "hole": {"density_of_states": 1.6, "harmonic_mean": 0.68}}}, "run_times": ["HSE06 relaxation and search for lower electronic states in our DFT code, 3 runs (160 atoms): 22 to 82 s each on one H200.", "HSE06 in our DFT code: both charges' relaxations, the points of both curves, and the searches for lower electronic states (160 atoms): 270 s on one H200.", "HSE06 relaxation of the perfect supercell, and band edges in the primitive cell, in our DFT code (160 atoms): 12 s on one H200.", "HSE06 electron–phonon couplings with the band edges in our DFT code (160 atoms): 149 s on one H200.", "DD-r²SCAN in our DFT code: both charges' relaxations, the points of both curves, and the searches for lower electronic states (160 atoms): 433 s on one H200.", "DD-r²SCAN relaxation of the perfect supercell, and band edges in the primitive cell, in our DFT code (160 atoms): 13 s on one H200.", "HISS in our DFT code: both charges' relaxations, the points of both curves, and the searches for lower electronic states (160 atoms): 308 s on one H200.", "HISS relaxation of the perfect supercell, and band edges in the primitive cell, in our DFT code (160 atoms): 33 s on one H200.", "r²SCAN in our DFT code: both charges' relaxations, the points of both curves, and the searches for lower electronic states (160 atoms): 1,315 s on 32 vCPUs (AMD EPYC).", "r²SCAN relaxation of the perfect supercell, and band edges in the primitive cell, in our DFT code (160 atoms): 26 s on 32 vCPUs (AMD EPYC)."]}